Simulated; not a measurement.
{"formula": "SnF3", "space_group": "Fm-3m", "property": "surface energy and band edges", "of": {"face": "(1 1 0)", "termination": "F, with SnF at 1.40 Å beneath it as cut"}, "method": {"name": "r²SCAN on a slab", "program": "dft"}, "notes": ["The cut breaks 7.5 Sn–F (2.37 Å) bonds per nm², for the two new faces together.", "The slab is bare and stoichiometric. A learned potential (PET-OMat) chose its cut and starting positions, from which r²SCAN relaxed it.", "The values leave out spin–orbit coupling.", "The remaining notes are on the crystal's structure and ground state.", "A real form can lie above another if it is made at high pressure or temperature. DFT can also misrank two forms, as r²SCAN puts rutile above anatase, and hcp Co above bcc.", "The gap of a halide in r²SCAN is typically 25 to 35% too narrow, by our tests."], "caution": "Some of these results are doubtful; see the notes after them.", "structure": {"cell": {"a": 8.703}, "sites": [["Sn", "4a", 0, 0, 0], ["Sn", "4b", 0.5, 0.5, 0.5], ["F", "24e", 0.2273, 0, 0]], "relaxed_in": "r²SCAN", "starting_structure": "a calculated one from the Materials Project", "slab": {"atoms": 32, "thickness_A": 12.3, "surface_cell": {"a": 6.15, "b": 8.7, "gamma": 90.0}}}, "values": {"surface_energy_J_per_m2": null, "ionisation_energy_eV": null, "electron_affinity_eV": null}, "ground_state": {"method": "r²SCAN", "program": "dft", "energy_above_hull_meV_per_atom": 36, "magnetic_order": "none"}, "notes_on_the_results": {"notes": ["More than 3.5 Å below the face, neighbouring atoms move 0.5 Å against each other as the slab relaxes, so it may no longer be a piece of this crystal. So its figures are unreliable, and none is given as a value.", "The remaining notes are on the crystal's structure and ground state.", "The crystal lies 36 meV per atom above another structure of this formula, one built by analogy with a form of SnGeF₆, in space group C2/c."], "on_the_method": {"known_error": "None applies, since it gives no value."}}, "run_times": {"this_property": ["The learned potential PET-OMat, first guess at the structure, which DFT may not use (8 atoms): 8 s on 4 vCPUs (Intel Xeon).", "The learned potential PET-OMat, screening and relaxations of candidate slabs, 3 runs (at most 128 atoms): from 84 s (1 face) to 4.7 min (7 faces) on 16 vCPUs, summing to 8.1 min.", "r²SCAN relaxation in a fixed cell (24 atoms, 9 k-points, cell with vacuum, 7 steps): 31 s on 4 vCPUs (Intel Xeon 6975P-C).", "r²SCAN relaxation in a fixed cell, 3 runs (cell with vacuum): from 7 s (40 atoms, 9 k-points, 7 steps) to 46 s (48 atoms, 6 k-points, 10 steps) on 16 vCPUs, summing to 63 s.", "r²SCAN single point (24 atoms, 16 k-points, cell with vacuum): 3 s on one H100 GPU.", "r²SCAN single point, 6 runs: from 6 s (8 atoms, 96 k-points) to 60 s (40 atoms, 16 k-points, cell with vacuum) on 4 vCPUs, summing to 2.4 min.", "r²SCAN single point (48 atoms, 8 k-points, cell with vacuum): 20 s on 16 vCPUs (Intel Xeon).", "r²SCAN single point with band energies (40 atoms, 16 k-points, bands at 10 k-points, cell with vacuum): 27 s on 16 vCPUs (Intel Xeon).", "r²SCAN single point with band energies, 2 runs (8 atoms, bands at 1 k-point): 5 s (3×3×3 k-mesh) and 6 s (4×4×4 k-mesh) on 4 vCPUs (Intel Xeon).", "HSE06 single point with band energies, 2 runs (8 atoms, 3×3×3 k-mesh, bands at 2 k-points): 6 to 7 s each on 16 vCPUs (AMD EPYC).", "HSE06 single point (24 atoms, 4 k-points, cell with vacuum): 17 s on 16 vCPUs (Intel Xeon).", "Together these used 3.0 vCPU-hours and 3 s of an H100.", "These runs were for 3 cuts of its faces together."]}}